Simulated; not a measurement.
{"formula": "SrCuF4", "space_group": "Cmc2_1", "property": "magnetic ground state among collinear orders", "method": {"name": "r²SCAN", "program": "dft", "known_error": "On insulators without a U in our tests, it told rightly whether a magnet has a net moment or is an antiferromagnet in 124 of 135, missed measured ordered moments by 0.4 μB on average, and gave an order to 9 of 22 that really have none. Its competing phases and elements may have used any of our builds. Put on one zero, their energies agreed within 0.13 meV per atom in nine of ten, but about one magnetic run in fifty ended in another state."}, "notes": ["The moments are spins alone, and a site's is that within a sphere whose radius is about 0.4 of its atom's shortest bond.", "A label such as F2 counts that element's sites, in the structure's order."], "caution": "Some of these results are doubtful; see the notes after them.", "structure": {"cell": {"a": 3.912, "b": 14.409, "c": 5.801}, "sites": [["Sr", "4a", 0, 0.1611, 0], ["Cu", "4a", 0, 0.4172, 0.0581], ["F", "4a", 0, 0.0812, 0.5852], ["F", "4a", 0, 0.3053, 0.2346], ["F", "4a", 0, 0.3242, 0.7627], ["F", "4a", 0, 0.4635, 0.4361]], "relaxed_in": "r²SCAN", "starting_structure": "a calculated one from the Open Quantum Materials Database"}, "values": {"magnetic_order": "antiferromagnetic", "kind_of_order_is_decided_in_this_method": true, "net_moment_μB_per_formula_unit": 0.0, "site_moments_μB": {"Cu": [0.74, -0.74], "F2": [0.05, -0.05], "F4": [0.06, -0.06]}, "list_of_orders": [{"order": "the ground state's order (spins opposed in none of the Cu–Cu pairs at 3.76 Å, all at 3.97 Å, half at 5.86 Å and half at 7.38 Å)", "energy_meV_per_magnetic_atom": -16.1}, {"order": "spins opposed in half of the Cu–Cu pairs at 3.76 Å, all at 3.97 Å, half at 5.86 Å and half at 7.38 Å", "energy_meV_per_magnetic_atom": -14.3}, {"order": "spins opposed in all of the Cu–Cu pairs at 3.76 Å, all at 3.97 Å, half at 5.86 Å and half at 7.38 Å", "energy_meV_per_magnetic_atom": -12.7}, {"order": "spins opposed in none of the Cu–Cu pairs at 3.76 Å, none at 3.97 Å, all at 5.86 Å and all at 7.38 Å", "energy_meV_per_magnetic_atom": 0.0}, {"order": "parallel spins", "energy_meV_per_magnetic_atom": 0}]}, "ground_state": {"method": "r²SCAN", "program": "dft", "energy_above_hull_meV_per_atom": 42}, "notes_on_the_results": {"notes": ["By their coarse meshes of k-points, the list's energies can be several meV off.", "The crystal's relaxation moved far from the starting structure.", "The crystal lies 42 meV per atom above another structure of this formula, a measured one (COD 1534089) in space group I4/mcm.", "Spins are parallel out to 3.76 Å, and opposed in all of the Cu–Cu pairs at 3.91 Å and in all at 5.42 Å. The pairs that F bridges at over 140° are Cu–F–Cu at 3.91 Å (171°), all opposed.", "This is the lowest state found from ten collinear starts. The list's distances and energies, per Cu, are from rougher runs with fewer k-points, on the structure relaxed from parallel spins. With the two compared states relaxed and with the full k-points, this state lies 24 meV per Cu below parallel spins. The list leaves out further states, from +1.4 up.", "Without a U, the gap in r²SCAN of a compound with moments on an open d shell can be several times too narrow."]}}